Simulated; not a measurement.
{"material": "amorphous SiO₂/largely crystalline HfO₂ with an oxide layer of 50% Sn and 50% W, at 10.9×10¹⁴ cations/cm²", "family": "thinner and thicker dipole layers between amorphous silica and largely crystalline hafnia", "design": {"dopant": "W", "codopant": "Sn", "share": 50, "cations": 12}, "added_cations_1e14_per_cm2": {"Sn": 5.44, "W": 5.44}, "method": "Learned potentials made this structure. NEP89 quenched the two films, and PET-MAD relaxed them, and then, with every mass set to 25 u, melted the middle of the stack at 5000 K, held it at 3200 K for 4.5 ps, cooled it to 1400 K in 9 ps and then to 100 K, and relaxed it. r²SCAN at 500 eV (PAW, Γ point, dipole correction) then relaxed it for up to 12 steps, towards 0.12 eV/Å. Atoms tagged 0 stayed where the potentials put them, and those tagged 2 moved as one body. The undoped stacks' and crystalline oxides' values were calculated beforehand in the DFT code, with the same PAW files. A threshold shift is the vacuum step of a blank, which is the same stack with a layer of HfO₂, less this stack's. The blank's layer has as many cations as this one. What HSE06 adds to the blank is taken from a blank with eight. No cell was tested for whether bonds still join the silica to the hafnia.", "check_against_measurements": "At this dose the method failed its check. With La, Al and Y, mean shifts from the blank were 0.37 V off, where predicting no shift gives 0.29, though the three came out in the measured order. From the stack with no layer, which wasn't the check's zero, they were 0.20 V off. The measured values were interpolated or scaled from other doses, and the other elements and quantities are unchecked at this one. No measured shift was compared for Sn. No measured shift was compared for W.", "limits": "There is no silicon channel, gate metal or fixed charge, and the layer was put at the interface by hand. The potentials have no explicit long-range electrostatics. PET-MAD's energies favour large dipoles more than r²SCAN's do, so it probably exaggerates differences between layers. The slab's free faces can set its gap. The melt's height is fixed by an assumed volume for each oxide, which the added thickness mostly repeats.", "note": "This is one small glass. Its step scatters from glass to glass by 0.6 to 1.2 V, depending on the layer, so only the mean of many is a prediction. A state's shares are as the DFT code divides it among the atoms, and another division would give other shares.", "zero_of_the_shifts": "The blank only adds HfO₂ to HfO₂, which should shift nothing, yet its vacuum step lies 0.41 ± 0.05 V from that of the stack with no layer, for an unknown cause. So the zero of these shifts is unsure by about that much, and those from the blank were mostly more negative than the measured ones.", "threshold_shift_of_all_cells_V": {"mean": -0.424, "standard_error": 0.084, "cells": 115, "mean_from_the_stack_with_no_layer": -0.031}, "r2SCAN": {"vacuum_step_hafnia_less_silica_eV": -1.651, "slab_gap_eV": 2.969, "highest_filled_state_shares": {"Si": 0.0, "O": 0.95, "Hf": 0.03, "Sn": 0.01, "W": 0.0}, "lowest_empty_state_shares": {"Si": 0.01, "O": 0.53, "Hf": 0.02, "Sn": 0.34, "W": 0.11}, "threshold_shift_V": 0.068, "largest_force_left_eV_per_angstrom": 0.116, "dopants": {"Sn": {"effective_coordination_number": 4.77, "oxygen_bond_angstrom": 2.017, "share_of_its_oxygens_on_Si": 0.36, "share_of_its_oxygens_on_Hf": 0.32}, "W": {"effective_coordination_number": 4.28, "oxygen_bond_angstrom": 1.812, "share_of_its_oxygens_on_Si": 0.08, "share_of_its_oxygens_on_Hf": 0.33}}, "Si_O_Si_bridges": 43, "oxygens_on_one_Si": 10, "O_O_bonds": 0}, "structure_from_the_learned_potentials": {"cell_angstrom": [10.5, 10.5, 32.0], "elements": "Si Si O O O O O Si O O Si O O O Si O O O Si O O Si Si O O O O Si O O O O Si O Si O Si O Si O O O O O Si O Si Si Si O O Si Si O O O O O O Si O O O O O Si O Si Si O Si O O O O Hf O Hf Hf Hf O O O O O O Hf Hf Hf O O O Hf Hf Hf O O O O O Hf O O O O Hf Hf O O Hf O Hf O O O Hf Hf O O O Hf Hf O O Hf O Hf Hf O Hf O Hf O O O O O O O O O O O O O Sn O Sn O W W O O Sn O O Sn O W O O O W Sn O O W Sn O O O O O O W O O O O O O O O O O O", "tags": "000111010100000011001001000110110001111011011111100000000101101100010110222122122112112112122112112122221111222212121212121111222122111111112222111111111111111111111111111111111111111111", "positions_angstrom": [[7.484, 8.54, 6.292], [7.099, 0.85, 6.281], [1.597, 6.34, 5.95], [9.939, 9.796, 17.339], [4.177, 6.471, 11.174], [5.72, 3.747, 18.182], [4.735, 9.194, 8.959], [1.746, 8.48, 11.714], [6.748, 2.186, 5.415], [0.387, 0.658, 11.006], [2.865, 2.581, 6.417], [6.34, 3.605, 7.525], [8.898, 7.745, 6.339], [1.711, 3.65, 5.98], [1.023, 4.974, 6.592], [5.766, 0.5, 7.181], [2.336, 4.72, 12.236], [10.117, 3.036, 11.624], [5.43, 6.338, 6.056], [4.28, 2.982, 5.777], [7.874, 2.166, 10.991], [6.027, 9.98, 8.431], [9.657, 0.68, 8.111], [9.6, 5.392, 10.117], [5.428, 6.012, 7.671], [2.886, 7.628, 7.907], [1.308, 4.886, 8.194], [3.012, 5.408, 10.903], [1.693, 6.167, 10.264], [9.919, 5.189, 6.4], [6.706, 0.255, 9.654], [0.206, 5.378, 13.956], [6.574, 5.019, 8.308], [10.076, 2.051, 8.905], [5.82, 3.424, 5.984], [1.675, 2.821, 10.203], [7.297, 0.639, 11.097], [4.015, 8.797, 14.929], [1.679, 5.721, 13.355], [6.456, 7.503, 5.626], [4.045, 1.776, 10.477], [7.454, 7.035, 11.062], [7.07, 8.876, 7.84], [1.724, 7.162, 12.651], [8.587, 3.09, 12.124], [6.832, 4.825, 9.876], [8.066, 5.58, 10.676], [3.87, 9.594, 13.48], [9.882, 9.912, 10.75], [3.097, 2.569, 8.017], [2.08, 8.963, 5.821], [1.762, 10.338, 6.651], [2.645, 7.499, 6.302], [8.332, 1.097, 7.301], [2.472, 10.2, 8.095], [7.482, 9.965, 5.481], [10.321, 6.966, 8.35], [2.551, 8.706, 10.311], [4.007, 6.961, 5.613], [0.482, 5.817, 9.288], [2.41, 9.519, 12.762], [2.395, 1.121, 5.896], [9.535, 9.948, 9.162], [3.675, 4.328, 9.903], [0.201, 0.15, 6.98], [9.241, 6.435, 7.229], [7.943, 5.784, 7.921], [0.261, 2.154, 10.414], [3.154, 8.936, 8.829], [0.168, 8.639, 11.321], [3.162, 2.82, 9.605], [5.884, 4.93, 5.328], [5.678, 4.157, 24.655], [5.681, 7.658, 24.649], [8.206, 0.664, 24.85], [0.126, 7.611, 22.4], [8.203, 7.662, 24.846], [4.422, 0.657, 26.233], [5.674, 0.793, 22.544], [9.672, 4.16, 26.245], [2.952, 7.654, 24.84], [3.587, 2.539, 19.565], [7.445, 5.868, 18.699], [0.431, 0.67, 24.651], [10.204, 3.176, 20.564], [1.596, 5.962, 23.0], [4.423, 4.155, 26.238], [8.257, 2.333, 21.121], [2.616, 9.367, 21.088], [5.712, 2.409, 26.612], [9.364, 0.567, 20.805], [0.428, 4.158, 24.662], [9.672, 7.661, 26.233], [8.366, 6.107, 20.462], [0.377, 4.099, 22.487], [3.272, 2.403, 26.667], [1.538, 9.276, 22.882], [9.557, 2.409, 22.735], [0.464, 9.412, 26.596], [9.161, 7.482, 16.184], [1.84, 9.408, 25.128], [0.43, 7.656, 24.651], [2.956, 0.661, 24.842], [3.273, 9.405, 26.654], [9.687, 5.733, 22.162], [0.032, 0.56, 22.557], [5.858, 4.271, 22.472], [3.302, 3.987, 17.274], [8.522, 5.916, 26.666], [9.675, 0.662, 26.236], [5.683, 0.668, 24.653], [1.836, 2.408, 25.141], [1.595, 7.462, 20.851], [5.711, 9.409, 26.6], [1.321, 3.98, 18.644], [7.088, 5.91, 25.138], [2.835, 2.156, 21.503], [8.203, 4.161, 24.858], [9.502, 7.886, 20.655], [3.273, 5.91, 26.664], [5.729, 7.553, 22.551], [7.09, 9.412, 25.137], [1.598, 2.38, 23.085], [6.947, 5.952, 23.04], [1.187, 6.218, 18.571], [6.946, 2.433, 22.937], [4.421, 7.655, 26.228], [1.836, 5.905, 25.14], [8.525, 9.411, 26.664], [3.028, 6.002, 21.453], [0.462, 5.912, 26.612], [7.088, 2.412, 25.143], [9.613, 3.848, 17.123], [6.889, 0.677, 20.957], [6.469, 9.433, 22.999], [4.513, 2.628, 22.467], [7.452, 4.248, 21.112], [7.003, 7.703, 20.989], [2.415, 10.07, 19.223], [0.494, 1.4, 18.345], [8.524, 2.41, 26.672], [5.712, 5.909, 26.605], [0.464, 2.407, 26.615], [2.952, 4.157, 24.855], [1.479, 0.688, 21.188], [7.629, 4.254, 17.666], [1.006, 5.768, 16.695], [4.723, 1.881, 12.342], [4.064, 7.941, 21.447], [4.804, 7.928, 16.38], [1.242, 9.949, 17.816], [1.288, 8.133, 17.961], [9.424, 9.333, 22.698], [9.825, 5.63, 15.731], [9.989, 5.631, 19.332], [8.101, 4.683, 12.049], [8.161, 9.426, 20.78], [8.48, 10.108, 11.522], [8.288, 8.954, 16.992], [8.103, 2.862, 13.649], [4.977, 8.856, 12.536], [5.322, 3.684, 12.688], [10.368, 3.013, 18.699], [6.751, 4.346, 13.955], [4.278, 8.671, 17.813], [4.828, 4.683, 20.618], [4.156, 4.1, 18.976], [5.743, 7.135, 12.107], [6.214, 6.244, 13.765], [5.353, 3.918, 15.383], [4.043, 0.684, 13.725], [3.106, 5.738, 19.263], [6.231, 0.665, 12.253], [7.78, 9.219, 18.724], [3.619, 4.389, 15.52], [8.343, 2.802, 18.957], [3.956, 0.27, 21.686], [7.745, 10.216, 15.984], [2.848, 5.762, 14.516], [4.335, 6.226, 16.523], [6.587, 7.952, 16.495], [2.105, 4.126, 21.318], [7.873, 4.902, 15.683], [2.782, 3.105, 14.781], [2.095, 10.364, 16.412], [4.458, 5.819, 22.822]]}, "structure_after_r2SCAN": {"cell_angstrom": [10.5, 10.5, 32.0], "elements": "Si Si O O O O O Si O O Si O O O Si O O O Si O O Si Si O O O O Si O O O O Si O Si O Si O Si O O O O O Si O Si Si Si O O Si Si O O O O O O Si O O O O O Si O Si Si O Si O O O O Hf O Hf Hf Hf O O O O O O Hf Hf Hf O O O Hf Hf Hf O O O O O Hf O O O O Hf Hf O O Hf O Hf O O O Hf Hf O O O Hf Hf O O Hf O Hf Hf O Hf O Hf O O O O O O O O O O O O O Sn O Sn O W W O O Sn O O Sn O W O O O W Sn O O W Sn O O O O O O W O O O O O O O O O O O", "tags": "000111010100000011001001000110110001111011011111100000000101101100010110222122122112112112122112112122221111222212121212121111222122111111112222111111111111111111111111111111111111111111", "positions_angstrom": [[7.484, 8.54, 6.292], [7.099, 0.85, 6.281], [1.597, 6.34, 5.95], [10.102, 9.75, 17.28], [4.197, 6.498, 11.156], [5.867, 3.696, 18.114], [4.735, 9.194, 8.959], [1.765, 8.47, 11.721], [6.748, 2.186, 5.415], [0.428, 0.664, 10.986], [2.865, 2.581, 6.417], [6.34, 3.605, 7.525], [8.898, 7.745, 6.339], [1.711, 3.65, 5.98], [1.023, 4.974, 6.592], [5.766, 0.5, 7.181], [2.408, 4.706, 12.196], [10.143, 3.032, 11.612], [5.43, 6.338, 6.056], [4.28, 2.982, 5.777], [7.891, 2.184, 10.957], [6.027, 9.98, 8.431], [9.657, 0.68, 8.111], [9.613, 5.381, 10.111], [5.428, 6.012, 7.671], [2.886, 7.628, 7.907], [1.308, 4.886, 8.194], [3.046, 5.422, 10.863], [1.712, 6.172, 10.248], [9.919, 5.189, 6.4], [6.708, 0.245, 9.66], [0.308, 5.292, 13.947], [6.574, 5.019, 8.308], [10.076, 2.051, 8.905], [5.82, 3.424, 5.984], [1.695, 2.847, 10.192], [7.314, 0.66, 11.088], [4.15, 8.782, 14.898], [1.756, 5.691, 13.326], [6.456, 7.503, 5.626], [4.064, 1.804, 10.478], [7.476, 7.037, 11.053], [7.07, 8.876, 7.84], [1.717, 7.133, 12.633], [8.616, 3.086, 12.101], [6.837, 4.826, 9.876], [8.08, 5.58, 10.664], [3.937, 9.588, 13.459], [9.905, 9.927, 10.755], [3.097, 2.569, 8.017], [2.08, 8.963, 5.821], [1.762, 10.338, 6.651], [2.645, 7.499, 6.302], [8.332, 1.097, 7.301], [2.472, 10.2, 8.095], [7.482, 9.965, 5.481], [10.321, 6.966, 8.35], [2.555, 8.71, 10.314], [4.007, 6.961, 5.613], [0.491, 5.818, 9.284], [2.46, 9.467, 12.79], [2.395, 1.121, 5.896], [9.542, 9.952, 9.168], [3.708, 4.35, 9.856], [0.201, 0.15, 6.98], [9.241, 6.435, 7.229], [7.943, 5.784, 7.921], [0.291, 2.159, 10.398], [3.154, 8.936, 8.829], [0.186, 8.658, 11.343], [3.182, 2.838, 9.596], [5.884, 4.93, 5.328], [5.85, 4.112, 24.588], [5.853, 7.613, 24.581], [8.378, 0.619, 24.782], [0.304, 7.575, 22.334], [8.375, 7.617, 24.779], [4.594, 0.613, 26.165], [5.844, 0.747, 22.479], [9.844, 4.115, 26.177], [3.124, 7.61, 24.772], [3.746, 2.506, 19.5], [7.58, 5.84, 18.663], [0.603, 0.626, 24.584], [10.365, 3.139, 20.497], [1.777, 5.931, 22.934], [4.595, 4.111, 26.17], [8.418, 2.293, 21.064], [2.794, 9.328, 21.022], [5.884, 2.365, 26.545], [9.54, 0.527, 20.736], [0.6, 4.113, 24.594], [9.844, 7.616, 26.166], [8.53, 6.073, 20.408], [0.552, 4.056, 22.42], [3.444, 2.359, 26.6], [1.718, 9.232, 22.814], [9.728, 2.367, 22.666], [0.636, 9.368, 26.528], [9.303, 7.394, 16.204], [2.012, 9.364, 25.061], [0.602, 7.612, 24.583], [3.128, 0.616, 24.774], [3.445, 9.361, 26.586], [9.873, 5.7, 22.088], [0.211, 0.526, 22.495], [6.027, 4.226, 22.405], [3.43, 3.95, 17.225], [8.694, 5.871, 26.598], [9.847, 0.617, 26.168], [5.855, 0.623, 24.586], [2.008, 2.363, 25.074], [1.761, 7.425, 20.769], [5.883, 9.364, 26.532], [1.456, 3.975, 18.589], [7.26, 5.865, 25.07], [3.013, 2.115, 21.432], [8.375, 4.116, 24.791], [9.675, 7.863, 20.587], [3.445, 5.866, 26.596], [5.903, 7.512, 22.486], [7.262, 9.368, 25.069], [1.772, 2.337, 23.013], [7.122, 5.914, 22.963], [1.345, 6.218, 18.522], [7.118, 2.382, 22.866], [4.593, 7.61, 26.16], [2.007, 5.86, 25.073], [8.697, 9.366, 26.597], [3.203, 5.968, 21.396], [0.634, 5.868, 26.544], [7.26, 2.367, 25.076], [9.756, 3.834, 17.061], [7.066, 0.628, 20.895], [6.638, 9.389, 22.939], [4.69, 2.581, 22.392], [7.624, 4.206, 21.059], [7.178, 7.676, 20.92], [2.574, 10.04, 19.158], [0.662, 1.375, 18.264], [8.696, 2.366, 26.604], [5.884, 5.864, 26.537], [0.636, 2.363, 26.547], [3.124, 4.112, 24.788], [1.652, 0.648, 21.127], [7.76, 4.228, 17.623], [1.178, 5.752, 16.642], [4.743, 1.905, 12.339], [4.229, 7.899, 21.404], [4.943, 7.899, 16.337], [1.41, 9.939, 17.748], [1.464, 8.116, 17.884], [9.603, 9.296, 22.636], [9.972, 5.552, 15.725], [10.137, 5.618, 19.261], [8.126, 4.683, 12.04], [8.333, 9.394, 20.699], [8.506, 10.147, 11.527], [8.455, 8.91, 16.934], [8.135, 2.847, 13.622], [5.04, 8.88, 12.486], [5.356, 3.701, 12.689], [10.526, 2.988, 18.64], [6.819, 4.353, 13.936], [4.414, 8.619, 17.782], [4.991, 4.647, 20.554], [4.308, 4.075, 18.914], [5.769, 7.137, 12.094], [6.246, 6.245, 13.75], [5.444, 3.904, 15.358], [4.069, 0.68, 13.703], [3.264, 5.707, 19.208], [6.265, 0.71, 12.262], [7.923, 9.207, 18.658], [3.707, 4.386, 15.475], [8.501, 2.779, 18.894], [4.131, 0.23, 21.613], [7.934, 10.129, 15.865], [2.948, 5.764, 14.462], [4.464, 6.196, 16.471], [6.723, 7.925, 16.46], [2.262, 4.089, 21.252], [7.984, 4.884, 15.646], [2.884, 3.099, 14.722], [2.269, 10.345, 16.347], [4.634, 5.773, 22.758]]}, "run_times": ["melt and quench of 2 cells with the learned potential PET-MAD, 64 runs (186 atoms): 2,515 to 9,291 s each on 4 vCPUs (AMD EPYC, Intel Xeon).", "r²SCAN relaxation, 127 runs (186 atoms): 167 to 864 s each on 16 vCPUs (AMD EPYC, Intel Xeon).", "HSE06 single point, 4 runs (186 atoms): 613 to 890 s each on 16 vCPUs (AMD EPYC)."]}